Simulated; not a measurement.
{"case": "Sb in place of Si at the interface of SiO₂ on Si(111), graded model", "method": "The results below are calculated by density functional theory, and not measured. Each follows the name of its functional. The learned potential PET-MAD relaxed 254 starting structures. From its lowest, undistorted sites and displacements of the best, r²SCAN in our DFT code (PAW, 500 eV, Gaussian smearing of 0.1 eV) relaxed 26 to 0.02 eV/Å on a shifted 3×3 k-mesh, and gave the listed sites' values on 6×6. The slab has a dipole correction. Its two ends are held, at the distance that PET-MAD's relaxation or else the clean cell gave, unless r²SCAN's stress across it was over 0.3 GPa and so reset that. HSE06, also in our DFT code, ran on the whole cell at r²SCAN's structures. Its value is its difference from r²SCAN on 3×3, added to r²SCAN's. Taking that on 2×2 instead moves the energies and shifts that are given by up to 0.08 eV. For the lower density, only each region's lowest site, and any undistorted rival of a distorted one, were relaxed again by r²SCAN in a wider cell, with spin where they had it and values on 3×3. The meshes leave a change of under about 0.03 eV between the densities unresolved. A site has spin only where a moment is given, but HSE06 also allows it on the others that have no wide gap. Nothing has spin–orbit coupling.", "check_against_measurements": "This method failed its check against measurements: at Si/SiO₂, r²SCAN missed six segregation energies from silicon's interior by 0.46 eV (root mean square), binding all five donors and acceptors 0.4 to 0.5 eV too weakly, and HSE06 did no better. Four energies that involve the oxide's interior put the dopant 2.5 to 4.6 eV too high there, and five potential steps missed measured changes in the band offset, mostly at unknown densities of dopant, by 1.06 eV, against 0.64 eV for guessing no change. No measurement tested the offsets themselves, which site is lowest, or any interface but SiO₂ on Si and on SiC.", "numerical_checks": "In 13 cases at insulators, r²SCAN single points in VASP came within 0.06 eV of our DFT code's for one segregation energy each and any shift, and a finer k-mesh moved those by up to 0.03 eV. A longer search found one lower site for that energy, of N by 0.18 eV, and a form of Se in Si that only a dense sheet can take.", "limits": "This is one ordered interface at 0 K, with one dopant atom in each cell. It has no steps, dislocations, vacancies, clusters or second phases, which can dominate a real sample, and nothing tests whether so much of the dopant would dissolve.", "interface": "Calculated figures here are r²SCAN's, unless another method is named. The slab has 31 Å of Si(111), at r²SCAN's lattice constant (a = 5.444 Å), under 14 Å of SiO₂. The oxide is one small network of SiO₄ tetrahedra, of about 2.1 g/cm³ on average, which stands in for the glass but repeats with the cell. The middle of its widest cage is about 3.1 Å from the nearest atom. No bond dangles, and hydrogen closes both outer faces. The cell has four Si atoms that bond both to O and to the semiconductor, with which they are counted. They lie over 2.3 Å of height, and of them two have one O neighbour and two have three O neighbours. One O atom bridges two of them. It is from 256 networks that were annealed by switching bonds under a model of springs. Of the denser ones with this bonding, the learned potential PET-MAD picked and annealed four of low energy, and r²SCAN's energies chose among those. A real interface has many local structures, and this is only one. It was relaxed in r²SCAN with its top free, and its outer atoms at both ends are held from then on. Two dozen coolings of 3 ps with PET-MAD, which began at 700 to 1900 K, all returned to it.", "definitions": "The segregation energy is that of the cell with Sb on the lowest site found at the interface, less that with it on the lowest found in one side's interior, both in place of Si. It is negative where the dopant prefers the interface, which reaches from about 3.8 Å under the boundary to 3.1 Å over it. The boundary is the height at which Si, below, meets SiO₂. The energies in sites count from that lowest site at the interface. Every cell is neutral and has one dopant, so in an interior too the dopants form a sheet. Its carriers can pass to the other side, 1 to 2 nm away, so that reference isn't a bulk crystal's at a set Fermi level. The shift, or potential step, is the rise that the dopant gives to the bands of SiO₂ against those of Si, from the electrostatic potential at each side's deep atoms. Sb was also tried in place of O or as an interstitial, with DFT only where the potential put that near the lowest. Sites that replace different atoms are compared at the chemical potentials that the crystals Si and SiO₂ set, which is the oxygen-poor limit, with silica or germania in the quartz form.", "warnings": ["Some of these results are doubtful; see the notes after them."], "dopant_density_in_1e14_per_cm2": 1.95, "segregation_energy_eV": {"from the interior of Si": {"r2SCAN": 0.09, "HSE06": 0.11}, "from the interior of SiO₂": {"r2SCAN": null, "HSE06": null}}, "potential_step_eV": {"r2SCAN": -0.75, "HSE06": -0.75}, "lowest_site_at_the_interface": {"relaxed_in": "r2SCAN", "place": "the third atomic layer of Si", "sort": "in place of Si", "height_over_the_boundary_A": -2.6, "neighbours": "4 Si at 2.54 to 2.59 Å", "replaces_atom": 7}, "partition_energy_eV": {"inside SiO₂ less inside Si": {"r2SCAN": null, "HSE06": null}}, "at_a_lower_density_in_r2SCAN": {"dopant_density_in_1e14_per_cm2": 0.65, "segregation_energy_eV": {"from the interior of Si": 0.02, "from the interior of SiO₂": null}, "potential_step_eV": -0.47, "neighbours_at_the_interface": "4 Si at 2.57 to 2.58 Å"}, "sites": [{"relaxed_in": "r2SCAN", "place": "the interior of Si", "sort": "in place of Si", "height_over_the_boundary_A": -14.4, "neighbours": "4 Si at 2.55 to 2.58 Å", "replaces_atom": 33, "counts_as_the_interface": false, "energy_eV": {"r2SCAN": -0.09, "HSE06": -0.11}}, {"relaxed_in": "r2SCAN", "place": "the sixth atomic layer of Si", "sort": "in place of Si", "height_over_the_boundary_A": -8.1, "neighbours": "4 Si at 2.55 to 2.57 Å", "replaces_atom": 17, "counts_as_the_interface": false, "energy_eV": {"r2SCAN": -0.04}, "raises_the_upper_ends_levels_against_the_lowers_by_eV": {"r2SCAN": -0.32}}, {"relaxed_in": "r2SCAN", "place": "the third atomic layer of Si", "sort": "in place of Si", "height_over_the_boundary_A": -2.6, "neighbours": "4 Si at 2.54 to 2.58 Å", "replaces_atom": 5, "counts_as_the_interface": true, "energy_eV": {"r2SCAN": 0.04, "HSE06": 0.04}, "potential_step_eV": {"r2SCAN": -0.82, "HSE06": -0.83}}, {"relaxed_in": "r2SCAN", "place": "the third atomic layer of Si", "sort": "in place of Si", "height_over_the_boundary_A": -2.6, "neighbours": "4 Si at 2.54 to 2.59 Å", "replaces_atom": 7, "counts_as_the_interface": true, "energy_eV": {"r2SCAN": 0.0, "HSE06": 0.0}, "potential_step_eV": {"r2SCAN": -0.75, "HSE06": -0.75}}, {"relaxed_in": "r2SCAN", "place": "the second atomic layer of Si", "sort": "in place of Si", "height_over_the_boundary_A": -1.9, "neighbours": "4 Si at 2.54 to 2.58 Å", "replaces_atom": 1, "counts_as_the_interface": true, "energy_eV": {"r2SCAN": 0.12}, "potential_step_eV": {"r2SCAN": -0.9}}, {"relaxed_in": "r2SCAN", "place": "the second atomic layer of Si", "sort": "in place of Si", "height_over_the_boundary_A": -1.9, "neighbours": "4 Si at 2.55 to 2.58 Å", "replaces_atom": 93, "counts_as_the_interface": true, "energy_eV": {"r2SCAN": 0.1}, "potential_step_eV": {"r2SCAN": -0.93}}, {"relaxed_in": "r2SCAN", "place": "the first atomic layer of Si", "sort": "in place of Si", "height_over_the_boundary_A": -1.8, "neighbours": "1 O at 2.01 Å and 3 Si at 2.57 to 2.59 Å", "replaces_atom": 85, "counts_as_the_interface": true, "energy_eV": {"r2SCAN": 1.09}, "potential_step_eV": {"r2SCAN": -0.33}}, {"relaxed_in": "r2SCAN", "place": "the interior of SiO₂", "sort": "in place of Si", "height_over_the_boundary_A": 6.6, "neighbours": "4 O at 1.92 to 2.04 Å", "replaces_atom": 89, "moved_off_that_site_A": 0.5, "largest_move_of_another_atom_A": 0.6, "moment_muB": {"r2SCAN": 1.0}, "counts_as_the_interface": false, "energy_eV": {"r2SCAN": 5.08}, "raises_the_upper_ends_levels_against_the_lowers_by_eV": {"r2SCAN": 0.15}}, {"relaxed_in": "r2SCAN", "place": "the interior of SiO₂", "sort": "in place of Si", "height_over_the_boundary_A": 7.8, "neighbours": "4 O at 1.91 to 2.02 Å", "replaces_atom": 86, "moved_off_that_site_A": 0.5, "moment_muB": {"r2SCAN": 1.0}, "counts_as_the_interface": false, "energy_eV": {"r2SCAN": 5.04, "HSE06": 5.07}, "raises_the_upper_ends_levels_against_the_lowers_by_eV": {"r2SCAN": 0.31}}, {"relaxed_in": "r2SCAN", "place": "the interior of SiO₂", "sort": "in place of O", "height_over_the_boundary_A": 8.8, "neighbours": "2 Si at 2.54 to 2.55 Å", "replaces_atom": 126, "moved_off_that_site_A": 1.2, "largest_move_of_another_atom_A": 0.7, "moment_muB": {"r2SCAN": 1.0}, "counts_as_the_interface": false, "energy_eV": {"r2SCAN": 0.72}, "raises_the_upper_ends_levels_against_the_lowers_by_eV": {"r2SCAN": -0.26}}, {"relaxed_in": "r2SCAN", "place": "the interior of SiO₂", "sort": "in place of O", "height_over_the_boundary_A": 9.0, "neighbours": "2 Si at 2.53 to 2.55 Å", "replaces_atom": 110, "moved_off_that_site_A": 1.6, "largest_move_of_another_atom_A": 0.9, "moment_muB": {"r2SCAN": 1.0}, "counts_as_the_interface": false, "energy_eV": {"r2SCAN": 0.59}, "raises_the_upper_ends_levels_against_the_lowers_by_eV": {"r2SCAN": 0.2}}], "change_in_an_electrons_potential_energy": {"about": "In r²SCAN, with the dopant on that lowest site: the median over the other atoms in slices of 4 Å, against the deep atoms of Si.", "height_over_the_boundary_A": [-31, -26, -22, -18, -14, -9, -5, -2, 2, 6, 9, 13], "eV": [0.01, 0.01, 0.0, -0.02, -0.05, -0.19, -0.36, -0.7, -0.75, -0.75, -0.75, -0.75]}, "why_null": ["For r²SCAN's segregation energy from SiO₂, HSE06's segregation energy from SiO₂, r²SCAN's partition energy, HSE06's partition energy and the lower density's energy from SiO₂: such values for the interior of SiO₂ missed measurements by 2.5 eV or more, so the calculated energies in the oxide are given only in sites."], "structures": {"about": "Cartesian positions in Å, both relaxed in r²SCAN. The doped one has the lowest site at the interface, and began from PET-MAD's relaxed structure. Atoms count from 1.", "cell": [[7.6995, 0.0, 0.0], [-3.8497, 6.668, 0.0], [0.0, 0.0, 60.2176]], "boundary_z": 38.9, "held_atoms": [73, 74, 75, 76, 77, 78, 79, 80, 81, 82, 83, 84, 88, 96, 98, 102, 103, 104, 105, 108, 119, 133, 134, 135], "clean": ["Si 3.789 2.244 37.041", "Si -1.295 5.736 52.048", "Si -1.685 6.192 42.658", "Si 0.857 3.783 44.767", "Si 0.052 4.453 36.279", "Si 3.838 4.460 36.265", "Si 5.787 1.191 36.308", "Si 1.938 1.031 36.270", "Si 0.026 4.449 33.906", "Si 3.858 4.452 33.897", "Si 5.790 1.135 33.926", "Si 1.940 1.076 33.901", "Si 3.856 2.221 33.125", "Si 1.939 5.578 33.122", "Si -1.907 5.536 33.100", "Si 0.024 2.221 33.125", "Si 3.861 2.222 30.768", "Si 1.938 5.566 30.765", "Si -1.909 5.547 30.750", "Si 0.017 2.223 30.769", "Si 0.015 0.002 29.978", "Si 1.938 3.340 29.984", "Si -1.912 3.325 29.975", "Si 3.861 0.002 29.975", "Si 0.012 0.001 27.621", "Si 1.936 3.336 27.625", "Si -1.913 3.329 27.619", "Si 3.861 0.001 27.619", "Si 0.010 4.445 26.836", "Si 3.861 4.446 26.837", "Si 5.786 1.109 26.831", "Si 1.935 1.114 26.836", "Si 0.009 4.445 24.479", "Si 3.859 4.445 24.479", "Si 5.784 1.110 24.475", "Si 1.934 1.113 24.479", "Si 3.859 2.223 23.692", "Si 1.934 5.556 23.692", "Si -1.916 5.558 23.694", "Si 0.009 2.223 23.692", "Si 3.858 2.223 21.335", "Si 1.933 5.556 21.335", "Si -1.917 5.557 21.336", "Si 0.008 2.223 21.335", "Si 0.007 0.001 20.550", "Si 1.932 3.334 20.549", "Si -1.918 3.335 20.550", "Si 3.857 0.001 20.550", "Si 0.006 0.000 18.193", "Si 1.931 3.334 18.192", "Si -1.919 3.335 18.193", "Si 3.855 0.001 18.193", "Si 0.005 4.446 17.407", "Si 3.855 4.446 17.407", "Si 5.780 1.112 17.407", "Si 1.930 1.112 17.407", "Si 0.004 4.446 15.050", "Si 3.853 4.446 15.050", "Si 5.778 1.112 15.050", "Si 1.928 1.112 15.050", "Si 3.853 2.223 14.264", "Si 1.928 5.557 14.264", "Si -1.922 5.557 14.264", "Si 0.003 2.223 14.264", "Si 3.851 2.223 11.908", "Si 1.926 5.557 11.908", "Si -1.923 5.557 11.908", "Si 0.001 2.223 11.908", "Si -3.849 6.669 11.122", "Si 1.926 3.335 11.122", "Si -1.924 3.335 11.122", "Si 0.001 6.669 11.122", "Si 0.000 0.000 8.771", "Si 1.925 3.334 8.771", "Si -1.925 3.334 8.771", "Si 3.850 0.000 8.771", "Si 0.000 4.445 7.985", "Si 3.850 4.445 7.985", "Si 5.775 1.111 7.985", "Si 1.925 1.111 7.985", "H 0.000 4.445 6.500", "H 3.850 4.445 6.500", "H 5.775 1.111 6.500", "H 1.925 1.111 6.500", "Si -1.904 5.469 37.110", "Si 3.105 3.646 46.582", "Si 1.947 5.629 37.051", "Si 0.080 0.818 52.317", "Si -2.746 5.653 45.387", "Si -0.093 1.109 43.765", "Si 3.566 2.228 39.372", "Si 1.337 6.177 42.765", "Si 0.084 2.233 37.060", "Si -0.803 4.765 47.230", "Si 5.786 0.023 39.936", "Si 1.693 5.577 51.479", "Si 1.680 5.871 48.412", "Si 5.804 2.817 51.201", "Si 5.242 2.240 48.218", "Si 0.310 2.206 39.399", "Si -1.910 4.358 40.043", "H 4.906 2.483 52.315", "H 0.330 1.313 53.677", "H -1.383 5.410 53.483", "H 1.671 4.153 51.835", "O -0.533 3.471 40.025", "O -1.376 3.331 47.708", "O 0.215 6.229 51.703", "O 5.087 2.383 49.819", "O 5.704 0.724 47.874", "O -1.918 5.229 41.394", "O 1.965 5.642 38.703", "O 1.986 2.980 45.621", "O 3.679 0.086 42.663", "O 2.537 4.843 47.514", "O -1.851 5.404 44.061", "O 4.409 3.483 40.011", "O 1.441 4.862 43.708", "O 2.789 6.329 52.411", "O 1.941 2.199 39.789", "O 1.048 0.706 42.669", "O 3.819 2.529 47.499", "O 0.120 5.420 48.374", "O 1.867 5.801 41.282", "O -1.902 5.364 38.763", "O -1.954 5.821 46.794", "O -0.049 2.699 43.995", "O 4.413 0.911 39.868", "O 6.118 0.715 43.301", "O 4.131 4.284 45.526", "O 0.046 4.585 45.885", "O 2.169 5.783 49.944", "O -0.477 2.026 51.377", "O -1.619 4.412 51.168", "O 1.471 0.231 51.704", "O 7.172 0.895 39.934", "O 0.210 0.306 45.146"], "doped": ["Si 3.625 2.325 37.068", "Si -1.295 5.736 52.049", "Si -1.678 6.186 42.640", "Si 0.866 3.783 44.757", "Si 0.068 4.421 36.213", "Si 3.881 4.453 36.203", "Sb 5.805 1.185 36.283", "Si 1.967 0.965 36.215", "Si 0.050 4.419 33.844", "Si 3.880 4.425 33.837", "Si 5.811 1.105 33.690", "Si 1.958 1.045 33.846", "Si 3.843 2.208 33.043", "Si 1.959 5.524 33.036", "Si -1.890 5.510 33.052", "Si 0.069 2.209 33.042", "Si 3.869 2.201 30.686", "Si 1.953 5.532 30.679", "Si -1.894 5.526 30.693", "Si 0.039 2.202 30.685", "Si 0.031 -0.024 29.915", "Si 1.951 3.316 29.892", "Si -1.898 3.308 29.914", "Si 3.872 -0.022 29.913", "Si 0.020 -0.018 27.556", "Si 1.944 3.317 27.539", "Si -1.907 3.314 27.555", "Si 3.867 -0.018 27.554", "Si 0.014 4.429 26.769", "Si 3.869 4.430 26.769", "Si 5.792 1.094 26.772", "Si 1.942 1.093 26.767", "Si 0.012 4.432 24.411", "Si 3.864 4.432 24.411", "Si 5.788 1.097 24.414", "Si 1.938 1.097 24.410", "Si 3.862 2.210 23.629", "Si 1.937 5.544 23.628", "Si -1.913 5.544 23.624", "Si 0.011 2.209 23.628", "Si 3.858 2.213 21.270", "Si 1.933 5.547 21.270", "Si -1.917 5.547 21.267", "Si 0.007 2.213 21.270", "Si 0.006 -0.009 20.484", "Si 1.932 3.325 20.485", "Si -1.918 3.325 20.483", "Si 3.857 -0.009 20.484", "Si 0.004 -0.007 18.126", "Si 1.929 3.327 18.127", "Si -1.920 3.327 18.126", "Si 3.854 -0.006 18.126", "Si 0.004 4.439 17.340", "Si 3.853 4.439 17.340", "Si 5.778 1.105 17.339", "Si 1.929 1.105 17.340", "Si 0.002 4.441 14.982", "Si 3.852 4.441 14.982", "Si 5.777 1.107 14.982", "Si 1.927 1.107 14.982", "Si 3.851 2.219 14.196", "Si 1.926 5.553 14.196", "Si -1.923 5.553 14.196", "Si 0.002 2.219 14.196", "Si 3.850 2.221 11.838", "Si 1.926 5.554 11.838", "Si -1.924 5.555 11.838", "Si 0.001 2.221 11.838", "Si -3.850 6.666 11.052", "Si 1.925 3.332 11.052", "Si -1.925 3.332 11.052", "Si 0.000 6.666 11.052", "Si 0.000 0.000 8.699", "Si 1.925 3.334 8.699", "Si -1.925 3.334 8.699", "Si 3.850 0.000 8.699", "Si 0.000 4.445 7.913", "Si 3.850 4.445 7.913", "Si 5.775 1.111 7.913", "Si 1.925 1.111 7.913", "H 0.000 4.445 6.428", "H 3.850 4.445 6.428", "H 5.775 1.111 6.428", "H 1.925 1.111 6.428", "Si -1.875 5.422 37.092", "Si 3.114 3.651 46.575", "Si 1.965 5.440 37.070", "Si 0.080 0.818 52.317", "Si -2.734 5.655 45.375", "Si -0.085 1.107 43.749", "Si 3.566 2.202 39.398", "Si 1.343 6.183 42.755", "Si 0.283 2.293 37.092", "Si -0.799 4.765 47.224", "Si 5.807 -0.023 39.907", "Si 1.693 5.577 51.479", "Si 1.686 5.872 48.409", "Si 5.804 2.817 51.201", "Si 5.244 2.243 48.218", "Si 0.355 2.177 39.430", "Si -1.887 4.314 40.048", "H 4.906 2.483 52.315", "H 0.330 1.313 53.677", "H -1.383 5.410 53.483", "H 1.671 4.153 51.835", "O -0.514 3.419 40.065", "O -1.376 3.337 47.711", "O 0.215 6.229 51.703", "O 5.085 2.384 49.819", "O 5.709 0.727 47.874", "O -1.900 5.216 41.380", "O 1.983 5.544 38.716", "O 1.998 2.985 45.611", "O 3.684 0.090 42.639", "O 2.545 4.848 47.508", "O -1.838 5.405 44.049", "O 4.435 3.434 40.045", "O 1.445 4.876 43.707", "O 2.789 6.329 52.411", "O 1.966 2.137 39.890", "O 1.044 0.690 42.647", "O 3.823 2.532 47.494", "O 0.127 5.421 48.366", "O 1.884 5.798 41.279", "O -1.872 5.287 38.745", "O -1.942 5.827 46.782", "O -0.027 2.699 43.973", "O 4.440 0.869 39.800", "O 6.120 0.725 43.290", "O 4.144 4.286 45.520", "O 0.046 4.571 45.878", "O 2.170 5.782 49.943", "O -0.477 2.026 51.377", "O -1.619 4.412 51.168", "O 1.471 0.231 51.704", "O 7.193 0.845 39.871", "O 0.219 0.306 45.130"]}, "notes_on_the_results": {"warnings": ["In r²SCAN a site in the second atomic layer of Si is only 0.10 eV over the interface's lowest and gives a shift of −0.93 eV, so the shift hangs on which is taken.", "The doped cell has a partly filled band. So its step includes the band bending in Si by any carriers that balance the dopant's charge, and isn't a change in the band offset."]}, "run_times": ["r²SCAN relaxation in our DFT code, 36 runs (137 atoms): 70 to 789 s each on 16 vCPUs (AMD EPYC).", "search of the dopant's sites with the learned potential PET-MAD (137 atoms): 373 s on 16 vCPUs (Intel Xeon).", "r²SCAN single point in our DFT code, 24 runs (2 to 137 atoms): 4 to 227 s each on 16 vCPUs (AMD EPYC).", "r²SCAN single point in our DFT code, 7 runs (137 to 411 atoms): 147 to 339 s each on 32 vCPUs (AMD EPYC).", "HSE06 single point in our DFT code, 6 runs (137 atoms): 82 to 179 s each on 16 vCPUs (AMD EPYC).", "HSE06 single point in our DFT code, 4 runs (137 atoms): 211 to 229 s each on 32 vCPUs (AMD EPYC).", "r²SCAN relaxation in our DFT code, 4 runs (411 atoms): 150 to 1,124 s each on 32 vCPUs (AMD EPYC).", "r²SCAN single point in our DFT code (411 atoms): 1,083 s on 60 vCPUs (Intel Xeon).", "r²SCAN band edges of a bulk crystal in our DFT code, 2 runs (2 atoms): 4 to 5 s each on 16 vCPUs (AMD EPYC).", "HSE06 band edges of a bulk crystal in our DFT code (2 atoms): 6 s on 16 vCPUs (AMD EPYC)."]}